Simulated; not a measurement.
{"formula": "Tl2SrPbO6", "space_group": "R3", "property": "relaxed structure and formation energy", "method": {"name": "r²SCAN", "program": "dft", "known_error": "On oxides and halides in our tests, it missed measured formation enthalpies by 0.07 eV per atom and volumes by 1% on average. Its competing phases and elements may have used any of our builds. Put on one zero, their energies agreed within 0.13 meV per atom in nine of ten, but about one magnetic run in fifty ended in another state."}, "notes": ["A learned potential took the relaxation's first steps, and DFT finished it. No distortion of lower symmetry was looked for, except any that an order of spins or orbitals brings, so the crystal may be unstable against one.", "The values with spin–orbit coupling rest on a further run, with no atom moved. All the others leave it out. In our tests on four compounds of Pb, formation energies lay 0.12 eV per atom below measured enthalpies on average without the coupling, and 0.03 below with it.", "The hull is built from a list of measured and predicted phases of these elements, in the same method. Most of those were relaxed by a learned potential and then loosely by DFT, which in a few left the potential's cell as it was.", "Without spin–orbit coupling, which lowers free atoms of Tl, Pb, Bi and Po, the cohesive energy is too high.", "A label such as Tl1 counts that element's sites, in the structure's order.", "The formation energy is relative to hcp Tl, fcc Sr (ferromagnetic in r²SCAN, unlike the real metal; the moments lower that metal by about 8 meV per Sr atom), fcc Pb and O₂ molecules.", "Our list of phases has no other structure of this formula, so none was compared."], "caution": "Some of these results are doubtful; see the notes after them.", "values": {"formation_energy_eV_per_atom": -1.317, "energy_above_hull_meV_per_atom": 41, "cohesive_energy_eV_per_atom": 3.9, "band_gap_eV": 0.37, "gap_is_direct": false, "least_direct_gap_eV": 0.38, "density_g_per_cm3": 8.77, "volume_Å3_per_atom": 15.14, "magnetic_order": "none", "formation_energy_with_spin_orbit_eV_per_atom": -1.273, "band_gap_with_spin_orbit_eV": 0.34, "least_direct_gap_with_spin_orbit_eV": 0.34, "dimensions_of_bonding": 3, "is_polar": true, "nearest_neighbours_Å": {"Pb–O": 2.19, "Tl–O": 2.19, "Sr–O": 2.42}, "neighbours": {"Tl1": "6 O (3 at 2.19 and 3 at 2.42 Å)", "Tl2": "6 O (3 at 2.24 and 3 at 2.39 Å) [TlO₆ octahedron, angles 72 to 105°]", "Sr": "6 O (3 at 2.42 and 3 at 2.60 Å) [SrO₆ octahedron, angles 75 to 109°]", "Pb": "6 O (3 at 2.19 and 3 at 2.22 Å) [PbO₆ octahedron, angles 79 to 103°]", "O1": "1 Pb at 2.19 Å, 2 Tl at 2.24 and 2.42 Å and 1 Sr at 2.60 Å", "O2": "2 Tl at 2.19 and 2.39 Å, 1 Pb at 2.22 Å and 1 Sr at 2.42 Å"}, "shortest_distances_of_other_pairs_Å": {"Tl–Pb": 3.26, "Tl–Sr": 3.42}, "lowest_mixture_of_other_formulas": [{"formula": "Tl2O3", "space_group": "Ia-3", "share_of_atoms": 0.5, "formation_energy_eV_per_atom": -0.783, "structure_is_from": "the Materials Project"}, {"formula": "SrPbO3", "space_group": "Pnma", "share_of_atoms": 0.5, "formation_energy_eV_per_atom": -1.933, "structure_is_from": "the Materials Project"}], "energy_above_that_mixture_meV_per_atom": 41}, "structure": {"cell": {"a": 5.851, "c": 15.316}, "sites": [["Tl", "3a", 0, 0, 0], ["Tl", "3a", 0, 0, 0.4953], ["Sr", "3a", 0, 0, 0.223], ["Pb", "3a", 0, 0, 0.7084], ["O", "9b", 0.0243, 0.3494, 0.7694], ["O", "9b", 0.0344, 0.742, 0.6097]], "relaxed_in": "r²SCAN", "before_relaxation": {"source": "a calculated one from the Alexandria database", "space_group": "R3", "cell": {"a": 5.924, "c": 15.603}, "sites": [["Tl", "3a", 0, 0, 0], ["Tl", "3a", 0, 0, 0.4951], ["Sr", "3a", 0, 0, 0.2216], ["Pb", "3a", 0, 0, 0.7075], ["O", "9b", 0.0258, 0.35, 0.7696], ["O", "9b", 0.0314, 0.7391, 0.6097]]}}, "notes_on_the_results": {"notes": ["With a gap as narrow as this crystal's, r²SCAN can put the wrong valley lowest, as it does in Ge.", "Through its 6 O, Tl1 shares a face with 1 Sr, edges with 3 Pb, and corners with 6 Tl (Tl–O–Tl 128 to 139°) and 3 Sr. Through its 6 O, Tl2 shares a face with 1 Pb, edges with 3 Sr, and corners with 6 Tl (Tl–O–Tl 128 to 139°) and 3 Pb. Through its 6 O, Sr shares a face with 1 Tl, edges with 3 Tl, and corners with 3 Tl and 6 Pb. Through its 6 O, Pb shares a face with 1 Tl, edges with 3 Tl, and corners with 3 Tl and 6 Sr.", "No moments survive from a start with parallel spins.", "The band gap is indirect, from a point near k = (0, 0, 0.3) to Γ. At their nearest, the two edges' k-points lie 0.12 Å⁻¹ apart. The least direct gap lies at Γ. Here k is in the reciprocal axes of the conventional cell.", "Spin–orbit coupling changes the gap by at most a third, and on average narrows the direct gaps by under a third of the least one, so the bands are taken not to be inverted by it.", "In r²SCAN, a gap as narrow as this crystal's is often half the real one, or less."]}, "run_times": {"relaxation_and_ground_state": ["The learned potential PET-MAD, first guess at the structure, which DFT may not use (10 atoms): 7 s on 4 vCPUs (AMD EPYC).", "r²SCAN single point, 5 runs (10 atoms): from 10 s (98 k-points, light settings) to 22 s (320 k-points) on 4 vCPUs (Intel Xeon), summing to 73 s.", "r²SCAN relaxation (10 atoms, 5×5×5 k-mesh, 5 steps): 25 s on 4 vCPUs (Intel Xeon).", "r²SCAN single point with band energies (10 atoms, 162 k-points, bands at 146 k-points): 7 s on 16 vCPUs (AMD EPYC).", "r²SCAN single point with band energies (10 atoms, 162 k-points, bands at 25 k-points): 12 s on 4 vCPUs (Intel Xeon).", "r²SCAN+SOC single point with band energies, 2 runs (10 atoms, 98 k-points): 7 s (with a search for the band edges over many further k-points) and 8 s (bands at 9 k-points) on 16 vCPUs.", "Together these used 14 vCPU-minutes."]}}